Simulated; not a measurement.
{"formula": "CsTlIn2I8", "space_group": "R-3", "property": "electric field gradients and quadrupole couplings", "method": {"name": "r²SCAN+rVV10", "program": "dft", "known_error": "In our tests on 74 crystals, 83 quadrupole couplings of various elements lay typically 10% from the measured ones, and within 25% four times in five, though small ones can be far off."}, "notes": ["The gradients are for atoms at rest. Vzz is the tensor's principal value of largest size. A coupling is the size of eQVzz/h, for the isotope's tabulated quadrupole moment Q (Stone, IAEA, INDC(NDS)-0833, 2021). A site's number counts its element's sites in the structure's order.", "Spin–orbit coupling is left out, which can move the gradients at and beside Tl, In and I. In our tests it moved some heavy elements' by next to nothing, and Bi's in Bi₂Se₃ by over half.", "We haven't compared a gradient at Tl with measurement, so the known error doesn't cover it.", "The remaining notes are on the crystal's structure and ground state.", "Without spin–orbit coupling, the gap in r²SCAN+rVV10 of a halide of Tl or Pb is typically about 10% too narrow.", "With spin–orbit coupling a gap in r²SCAN+rVV10 is usually too narrow, so it needn't be nearer the real one than the gap without."], "structure": {"cell": {"a": 7.719, "c": 32.013}, "sites": [["Cs", "3a", 0, 0, 0], ["Tl", "3b", 0, 0, 0.5], ["In", "6c", 0, 0, 0.2553], ["I", "6c", 0, 0, 0.3403], ["I", "18f", 0.0239, 0.382, 0.5609]], "relaxed_in": "r²SCAN+rVV10", "starting_structure": "a calculated one from the Alexandria database"}, "values": {"sites": {"Cs": {"Vzz_1e21_V_per_m2": -2.42, "asymmetry": 0.0, "isotope": "133Cs", "quadrupole_coupling_size_MHz": 0.201, "highest_NQR_line_MHz": 0.043}, "Tl": {"Vzz_1e21_V_per_m2": -0.111, "asymmetry": 0.0}, "In": {"Vzz_1e21_V_per_m2": -1.31, "asymmetry": 0.0, "isotope": "115In", "quadrupole_coupling_size_MHz": 24.4, "highest_NQR_line_MHz": 4.07}, "I1": {"Vzz_1e21_V_per_m2": 55.9, "asymmetry": 0.0, "Vzz_axis": "along c (towards a neighbouring In)", "isotope": "127I", "quadrupole_coupling_size_MHz": 931, "highest_NQR_line_MHz": 279}, "I2": {"Vzz_1e21_V_per_m2": 51.9, "asymmetry": 0.27, "Vzz_axis": "towards a neighbouring In", "isotope": "127I", "quadrupole_coupling_size_MHz": 864, "highest_NQR_line_MHz": 255}}}, "ground_state": {"method": "r²SCAN+rVV10", "program": "dft", "energy_above_hull_meV_per_atom": 14, "magnetic_order": "none"}, "notes_on_the_results": {"notes": ["By Löwdin's projections, I1's p orbital along the axis of Vzz holds 1.50 electrons, and the two across it 1.89 each on average; I2's p orbital along the axis of Vzz holds 1.50 electrons, and the two across it 1.86 each on average. These counts move charge from anions to cations, so they compare only between sites with like neighbours, and to about 0.03 electron. In our tests such counts followed large changes of a gradient, but not always those of about 10%."]}, "run_times": {"this_property": ["r²SCAN+rVV10 single point with electric field gradients (12 atoms, 81 k-points): 13 s on 16 vCPUs (Intel Xeon).", "r²SCAN+rVV10 single point (12 atoms, 81 k-points): 18 s on 16 vCPUs (Intel Xeon).", "Together these used 8.3 vCPU-minutes."]}}